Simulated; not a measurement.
{"formula": "Zn3In2S6", "space_group": "P3m1", "property": "the gap and the moments in HISS, a hybrid with two range separations", "method": {"name": "a middle-range hybrid, starting from the crystal as relaxed in r²SCAN+rVV10", "program": "dft", "run_in": "HISS", "in_general": "HISS has exact exchange only at middle range (Lucero et al., 2012). Spin–orbit coupling and zero-point motion are left out. Allowing for those, in our tests it usually beat HSE06 in main-group semiconductors above 1.5 eV (tetrahedral ones mostly within 0.3), copper and silver halides, and wide-gap ionic crystals, though there it stays too narrow. Narrower gaps were too wide, and transition-metal oxides' by up to 3 eV. The DFT code gives the levels and the moments, and our own scripts find the band edges among them.", "caveats": ["The authors of HISS fitted its three parameters partly to the band gaps of a small set of solids, and this crystal may have been among them."]}, "notes": ["The DFT code calculated the crystal as relaxed in r²SCAN+rVV10, with no atom moved, in HISS, which has exact exchange only at middle range, on PBE: at most 36%, where two electrons are 0.8 Å apart, and none where they meet or are far apart."], "structure": {"cell": {"a": 3.859, "c": 18.157}, "sites": [["Zn", "1a", 0, 0, 0], ["Zn", "1a", 0, 0, 0.4221], ["Zn", "1b", "1/3", "2/3", 0.5892], ["In", "1b", "1/3", "2/3", 0.1845], ["In", "1c", "2/3", "1/3", 0.7957], ["S", "1a", 0, 0, 0.2401], ["S", "1a", 0, 0, 0.556], ["S", "1a", 0, 0, 0.8764], ["S", "1b", "1/3", "2/3", 0.0461], ["S", "1b", "1/3", "2/3", 0.3847], ["S", "1b", "1/3", "2/3", 0.7232]], "relaxed_in": "r²SCAN+rVV10", "starting_structure": "a calculated one from the Materials Project"}, "values": {"band_gap_by_HISS_in_eV": 1.06, "excess_of_the_least_direct_gap_over_the_band_gap_by_HISS_in_eV": 0}, "notes_on_the_results": {"notes": ["Band gap (HISS): 1.06 eV, direct, at Γ. The valence bands are as high at A, to within 0.01 eV. r²SCAN+rVV10's own gap is 0.32 eV, and direct."]}, "run_times": {"this_calculation": ["HISS single point with band energies (11 atoms, 98 k-points, bands at 1 k-point): 75 s on 16 vCPUs (AMD EPYC)."]}}